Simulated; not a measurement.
{"title": "H* + H* → H₂(g), at neighbouring atoms of two dimers in one row (Si–H and Si–H) on H-covered Si(001)-2×1, with one Ge atom in the nearest like top site that isn't bonded to the site", "sort": "recombinative desorption", "process": "epitaxy on Si from the vapour, or its doping, pretreatment or contamination", "equation": "H* + H* → H₂(g)", "surface": "H-covered Si(001)-2×1, with one Ge atom in the nearest like top site that isn't bonded to the site: rows of dimers, eight to a cell. Each dangling bond bears H. The site is neighbouring atoms of two dimers in one row (Si and Si), which each bear H. In the equation, * marks a group on the surface.", "series": [{"series": "recombinative desorption, as a guest atom changes (reaction: H* + H* → H₂(g); crystal: Si; face: (001)-2×1; cover of the other sites: H; at neighbouring atoms of two dimers in one row (Si–H and Si–H))", "what_changes": "a guest atom", "here": "with one Ge atom in the nearest like top site that isn't bonded to the site"}, {"series": "recombinative desorption, as the site changes (reaction: H* + H* → H₂(g); crystal: Si; face: (001)-2×1; cover of the other sites: H; a guest atom: with one Ge atom in the nearest like top site that isn't bonded to the site)", "what_changes": "the site", "here": "at neighbouring atoms of two dimers in one row (Si–H and Si–H)"}, {"series": "recombinative desorption, as the cover of the other sites changes (reaction: H* + H* → H₂(g); crystal: Si; face: (001)-2×1; a guest atom: with one Ge atom in the nearest like top site that isn't bonded to the site; at neighbouring atoms of two dimers in one row (Si–H and Si–H))", "what_changes": "the cover of the other sites", "here": "H"}, {"series": "recombinative desorption, as the reaction changes (crystal: Si; face: (001)-2×1; cover of the other sites: H; site: neighbouring atoms of two dimers in one row; a guest atom: with one Ge atom in the nearest like top site that isn't bonded to the site)", "what_changes": "the reaction", "here": "H* + H* → H₂(g), at neighbouring atoms of two dimers in one row (Si–H and Si–H)"}], "method": {"slab": "The slab has 7 atomic layers, and was built at the bulk's r²SCAN+rVV10 lattice constants. Its lowest two layers are held, as is the underside's ending of H. The top's reconstruction and cover were chosen, and weren't tested against others. For this record DFT relaxed all but the 64 held atoms of the slab's 160 (GeSi₁₁₁H₄₈), in a periodic cell of 15.37 by 15.37 Å at 90° (2.36 nm²) that is 25 Å high.", "dft": "Plane-wave PAW DFT in our DFT code, with a cutoff of 510 eV (around which the plane waves fade out), the single k-point (0.25, 0.25), Gaussian smearing of 0.02 eV and a dipole correction. Each gas is one molecule in a box, at the same cutoff. Structures were converged on r²SCAN+rVV10's own forces, to 0.03 eV/Å unless a doubt says otherwise, by our optimiser, in which a learned potential only chooses the next point. Each energy is then a single point with a search for lower electronic states, magnetic ones included. The values in HSE06-D3(BJ), rev-vdW-DF2, RPBE and ωB97M-V are such single points on r²SCAN+rVV10's structures, and not those methods' own minima or saddles. RPBE has no dispersion term, so can put a state that dispersion binds, as it does a large adsorbed molecule, far too high.", "search": "Paths were searched with the potential PET-MAD (PET-MAD-S 1.6, learned from r²SCAN without spin), with D3(BJ) added. From 1 choice of reacting atoms it relaxed 95 poses with the bonds half made, tried to climb from 1 of them to saddles, and drove the bonds from 10 other starts, and found 11 paths, repeats included. One of the lowest paths was then tried in DFT. Each saddle has a negative curvature in DFT, and was followed down on both sides. A lower path, or another reaction altogether, may exist.", "zero_point_terms": "They are harmonic, from the vibrations of 11 atoms at and around the reacting bonds, with all the others held. Each is for r²SCAN+rVV10's own states, and needn't suit a method whose value is between others."}, "known_errors": ["This sort of step missed our check against measurements. Against 6 measured barriers to the desorption of H₂ from Si, Ge and diamond, and of HCl and HBr from Ge, with zero-point terms added and the lowest of our mechanisms for each, r²SCAN+rVV10 was off by 0.33 eV on average (15% of their mean size), and too high in 4. On the same structures the error was 0.34 eV (15%) in HSE06-D3(BJ), 0.43 eV (19%) in rev-vdW-DF2, 0.49 eV (21%) in RPBE. Of 8 differences over 0.3 eV between those cases, r²SCAN+rVV10 had the right sign in 8, and was off by 0.63 eV (39%) on average. Most of the references rest on desorption peaks with an assumed prefactor, and are uncertain by about 15%. The largest misses, on diamond, are each for one mechanism. ", "In 94 random steps of this kind, a second search with two to four times the tries found a path more than 0.1 eV lower, or one with no barrier, in 6, where barriers averaged 1.0 eV. Six slower ones hadn't ended, and neither search can find a mechanism that wasn't among its routes.", "On our structures, mostly of non-metals, VASP's single points repeated 133 of r²SCAN+rVV10's barriers to 0.008 eV on average (1% of their mean size), and 159 reaction energies to 0.012 eV (1%). A finer k-mesh moved such values by under 0.01 eV on average (under 1%), and by 0.17 eV at most.", "Energies are electronic ones, extrapolated to no smearing, with no zero-point, thermal or entropy terms and no spin–orbit coupling. They hold for this slab and coverage, and the slab's size wasn't varied for this case."], "reacting_bonds": {"site_and_mechanism": "the two groups join and leave", "bonds_to_form": ["H159–H160"], "bonds_to_break": ["Si11–H159", "Si15–H160"]}, "outcome": "One saddle was found on the path.", "values": [{"quantity": "barrier", "definition": "The energy of the saddle less that of the surface before the step.", "eV": {"r²SCAN+rVV10": 2.33, "HSE06-D3(BJ)": 2.31, "rev-vdW-DF2": 2.08, "RPBE": 2.12, "ωB97M-V": 2.84}, "agreement": "The slab's 4 methods with dispersion span 0.76 eV, or 33% of r²SCAN+rVV10's value.", "zero_point_term_to_add_eV": {"r²SCAN+rVV10": -0.1}}, {"quantity": "reverse barrier", "definition": "The energy of the saddle less that of the path's end.", "eV": {"r²SCAN+rVV10": 0.07, "HSE06-D3(BJ)": 0.06, "rev-vdW-DF2": -0.08, "RPBE": 0.01, "ωB97M-V": 0.18}, "agreement": "The slab's 4 methods with dispersion disagree on the sign, and span 0.26 eV.", "zero_point_term_to_add_eV": {"r²SCAN+rVV10": 0.02}}, {"quantity": "largest rise", "definition": "Each method's own largest rise from one state to a later one, between the reactants and the products, among the states that it calculated. In r²SCAN+rVV10 it's from the surface before the step to the saddle.", "eV": {"r²SCAN+rVV10": 2.33, "HSE06-D3(BJ)": 2.33, "rev-vdW-DF2": 2.24, "RPBE": 2.12, "ωB97M-V": 2.84}, "agreement": "The slab's 4 methods with dispersion span 0.60 eV, or 26% of r²SCAN+rVV10's value.", "zero_point_term_to_add_eV": {"r²SCAN+rVV10": -0.1}}, {"quantity": "reaction energy", "definition": "The energy of the products apart less that of the surface before the step. It's negative where the step releases energy. The surface after is the lowest of 3 relaxed forms.", "eV": {"r²SCAN+rVV10": 2.31, "HSE06-D3(BJ)": 2.33, "rev-vdW-DF2": 2.24, "RPBE": 2.09, "ωB97M-V": 2.71}, "agreement": "The slab's 4 methods with dispersion agree on the sign, and span 0.47 eV, or 20% of r²SCAN+rVV10's value. RPBE, without dispersion, has the same sign as r²SCAN+rVV10.", "zero_point_term_to_add_eV": {"r²SCAN+rVV10": -0.16}}, {"quantity": "reaction energy before anything leaves", "definition": "The energy of the path's end less that of the surface before the step.", "eV": {"r²SCAN+rVV10": 2.27, "HSE06-D3(BJ)": 2.26, "rev-vdW-DF2": 2.16, "RPBE": 2.11, "ωB97M-V": 2.66}, "agreement": "The slab's 4 methods with dispersion agree on the sign, and span 0.50 eV, or 22% of r²SCAN+rVV10's value. RPBE, without dispersion, has the same sign as r²SCAN+rVV10.", "zero_point_term_to_add_eV": {"r²SCAN+rVV10": -0.12}}, {"quantity": "desorption energy of what leaves", "definition": "The energy of the products apart less that of the path's end. It includes the surface's relaxation afterwards, and no barrier to it was searched for.", "eV": {"r²SCAN+rVV10": 0.04, "HSE06-D3(BJ)": 0.08, "rev-vdW-DF2": 0.08, "RPBE": -0.02, "ωB97M-V": 0.05}, "agreement": "The slab's 4 methods with dispersion agree on the sign, and span 0.04 eV.", "zero_point_term_to_add_eV": {"r²SCAN+rVV10": -0.04}}], "rate_constants": {"about": "log₁₀ of rates in s⁻¹ over one saddle at one site, by harmonic transition-state theory. Each takes its method's energies, and r²SCAN+rVV10's quantum vibrations of the atoms that the zero-point terms cover, with those under 50 cm⁻¹ raised to that. The spread is that of the methods with dispersion. It isn't the whole error, since tunnelling, other paths, anharmonic motion and the other atoms' entropy are left out. None is given where a barrier is too low for the theory, or from a molecule that the method binds by under 3kT. They haven't been checked against measurements, and aren't rates of growth or etching.", "tables": [{"of": "From the surface before the step over the saddle.", "rates": [{"celsius": 400, "log10_per_second": {"r²SCAN+rVV10": -3.1, "HSE06-D3(BJ)": -3.0, "rev-vdW-DF2": -1.2, "RPBE": -1.5, "ωB97M-V": -6.9}, "spread_in_decades": 5.7}, {"celsius": 600, "log10_per_second": {"r²SCAN+rVV10": 0.9, "HSE06-D3(BJ)": 1.0, "rev-vdW-DF2": 2.3, "RPBE": 2.1, "ωB97M-V": -2.0}, "spread_in_decades": 4.3}, {"celsius": 800, "log10_per_second": {"r²SCAN+rVV10": 3.4, "HSE06-D3(BJ)": 3.5, "rev-vdW-DF2": 4.5, "RPBE": 4.3, "ωB97M-V": 1.0}, "spread_in_decades": 3.5}, {"celsius": 1000, "log10_per_second": {"r²SCAN+rVV10": 5.1, "HSE06-D3(BJ)": 5.2, "rev-vdW-DF2": 6.1, "RPBE": 5.9, "ωB97M-V": 3.1}, "spread_in_decades": 3.0}]}]}, "states": {"about": "All of these are r²SCAN+rVV10's, unless a key names another method. An atom's number is its place in the cell, and a bonded neighbour is any atom within about 1.3 times the sum of the covalent radii, which at a saddle can be a mere contact. Energies count from the surface before the step, with any arriving gas far away. An imaginary wavenumber is from DFT's curvature along a direction that the optimiser's model gave, so its size is a lower limit. Stiff vibrations are the harmonic ones above 1300 cm⁻¹, of the atoms around the reacting bonds alone. Bader's charges are left out where their basins were doubtful, and on a slab with covalent bonds between like atoms, where their signs can mislead. Löwdin's are on another scale, and are too positive by the electrons that their orbitals miss, as their mean shows. Atoms' moments are Hirshfeld's. A slab's gap and edges are those of the whole thin slab at its k-points, surface states and underside included, so they aren't the material's own. Those points omit Γ, so they can overstate even the slab's gap, and serve only to compare states. Where a molecule has no bound empty level, its LUMO is a state of its box. The dipole is the whole cell's, and is positive where its positive end is on top.", "in_order": [{"state": "the surface before the step", "is": "a minimum", "energy_eV": 0.0, "lengths_Å": {"H159–H160": 3.83, "Si11–H159": 1.49, "Si15–H160": 1.49}, "stiff_vibrations_per_cm": [2153, 2155, 2159, 2162], "bonded_neighbours_Å": {"Si11": "H159 1.49, Si23 2.35, Si27 2.35, Si12 2.41", "Si15": "H160 1.49, Si31 2.35, Si27 2.35, Si16 2.41", "H159": "Si11 1.49", "H160": "Si15 1.49"}, "loewdin_charges_e": {"Si11": 0.15, "Si15": 0.15, "H159": -0.04, "H160": -0.04, "mean of all atoms": 0.04}, "gap_eV": {"r²SCAN+rVV10": 1.98, "HSE06-D3(BJ)": 2.44}, "band_edges_from_the_vacuum_eV": {"r²SCAN+rVV10": {"highest_filled": -5.37, "lowest_empty": -3.39}, "HSE06-D3(BJ)": {"highest_filled": -5.62, "lowest_empty": -3.18}}, "dipole_e_Å": 0.21}, {"state": "the path's start", "is": "a minimum", "energy_eV": 0.0, "lengths_Å": {"H159–H160": 3.84, "Si11–H159": 1.49, "Si15–H160": 1.49}}, {"state": "the saddle", "is": "a saddle", "energy_eV": 2.33, "lengths_Å": {"H159–H160": 0.8, "Si11–H159": 2.28, "Si15–H160": 2.26}, "angles_deg": {"Si11–H159–H160": 130, "Si15–H160–H159": 130}, "imaginary_wavenumber_per_cm": 348, "stiff_vibrations_per_cm": [2155, 2158, 3111], "bonded_neighbours_Å": {"Si11": "Si27 2.32, Si23 2.36, Si12 2.41", "Si15": "Si27 2.33, Si31 2.36, Si16 2.40", "H159": "H160 0.80", "H160": "H159 0.80"}, "loewdin_charges_e": {"Si11": 0.02, "Si15": 0.03, "H159": 0.02, "H160": 0.01, "mean of all atoms": 0.04}, "moments_muB": {"cell": 0.0, "Si11": -0.29, "Si15": 0.28}, "gap_eV": {"r²SCAN+rVV10": 1.26, "HSE06-D3(BJ)": 1.6}, "dipole_e_Å": 0.18}, {"state": "the path's end", "is": "a minimum", "energy_eV": 2.27, "lengths_Å": {"H159–H160": 0.75, "Si11–H159": 3.08, "Si15–H160": 3.06}, "stiff_vibrations_per_cm": [2157, 2159, 4318], "bonded_neighbours_Å": {"Si11": "Si23 2.33, Si27 2.33, Si12 2.40", "Si15": "Si27 2.34, Si31 2.34, Si16 2.40", "H159": "H160 0.75", "H160": "H159 0.75"}, "loewdin_charges_e": {"Si11": 0.02, "Si15": 0.02, "H159": 0.03, "H160": 0.03, "mean of all atoms": 0.04}, "moments_muB": {"cell": 0.0, "Si15": 0.53, "Si11": -0.53}, "gap_eV": {"r²SCAN+rVV10": 1.26, "HSE06-D3(BJ)": 1.58}, "dipole_e_Å": 0.19}, {"state": "the surface after the step", "is": "a minimum", "stiff_vibrations_per_cm": [2157, 2160], "bonded_neighbours_Å": {"Si11": "Si23 2.33, Si27 2.34, Si12 2.40", "Si15": "Si27 2.34, Si31 2.34, Si16 2.40"}, "loewdin_charges_e": {"Si11": 0.03, "Si15": 0.03, "mean of all atoms": 0.04}, "moments_muB": {"cell": 0.0, "Si15": 0.57, "Si11": -0.57}, "gap_eV": {"r²SCAN+rVV10": 1.25, "HSE06-D3(BJ)": 1.57}, "band_edges_from_the_vacuum_eV": {"r²SCAN+rVV10": {"highest_filled": -5.14, "lowest_empty": -3.89}, "HSE06-D3(BJ)": {"highest_filled": -5.31, "lowest_empty": -3.74}}, "dipole_e_Å": 0.19}, {"state": "the leaving gas", "is": "a molecule of H₂", "lengths_Å": {"H159–H160": 0.74}, "stiff_vibrations_per_cm": [4432], "bonded_neighbours_Å": {"H159": "H160 0.74", "H160": "H159 0.74"}, "loewdin_charges_e": {"H159": 0.04, "H160": 0.04, "mean of all atoms": 0.04}, "homo_lumo_gap_eV": {"r²SCAN+rVV10": 10.91, "HSE06-D3(BJ)": 11.49}}]}, "structures": {"about": "Positions in Å of the reacting groups and the atoms that hold them, with the vacuum along +z. The slab is periodic in its plane, so two bonded atoms may be printed a cell apart. The minima and saddles are r²SCAN+rVV10's.", "the path's start": "Si11 8.40 7.70 14.99; Si12 10.81 7.69 14.99; Si15 8.41 11.53 14.99; Si16 10.81 11.53 14.99; Si23 7.79 5.79 13.76; Si27 7.80 9.61 13.77; Si31 7.80 13.45 13.76; H159 7.87 7.69 16.38; H160 7.87 11.54 16.38", "the saddle": "Si11 8.41 7.75 14.95; Si12 10.82 7.70 14.98; Si15 8.42 11.48 14.94; Si16 10.82 11.52 14.98; Si23 7.78 5.80 13.79; Si27 7.77 9.61 13.72; Si31 7.79 13.44 13.79; H159 8.15 9.23 16.66; H160 8.15 10.04 16.65", "the path's end": "Si11 8.42 7.69 14.93; Si12 10.82 7.69 14.99; Si15 8.42 11.55 14.93; Si16 10.82 11.54 14.99; Si23 7.79 5.77 13.75; Si27 7.76 9.62 13.79; Si31 7.79 13.46 13.75; H159 8.29 9.24 17.58; H160 8.29 9.99 17.56"}, "run_times": ["relaxations with the learned potential PET-MAD and D3(BJ) (160 atoms): 34 s on 8 vCPUs (AMD EPYC).", "search for the step's paths with the learned potential PET-MAD and D3(BJ) (160 atoms): 899 s on 16 vCPUs (AMD EPYC).", "r²SCAN+rVV10 relaxation in our DFT code, with the learned potential PET-MAD choosing the steps, 6 runs (158 to 160 atoms): 67 to 369 s each on 16 vCPUs (AMD EPYC, Intel Xeon).", "r²SCAN+rVV10 single point in our DFT code, with a search for lower electronic states, 10 runs (158 to 160 atoms): 94 to 402 s each on 16 vCPUs (AMD EPYC).", "r²SCAN+rVV10 search for saddles and their ends in our DFT code, with the learned potential PET-MAD choosing the steps (160 atoms): 829 s on 16 vCPUs (AMD EPYC).", "r²SCAN+rVV10 relaxation of a molecule in our DFT code, with the learned potential PET-MAD choosing the steps (2 atoms): 11 s on 8 vCPUs (AMD EPYC).", "r²SCAN+rVV10 single point of a molecule in our DFT code, with a search for lower electronic states (2 atoms): 16 s on 8 vCPUs (AMD EPYC).", "rev-vdW-DF2 single point of a molecule in our DFT code, with a search for lower electronic states (2 atoms): 9 s on 8 vCPUs (AMD EPYC).", "RPBE single point of a molecule in our DFT code, with a search for lower electronic states (2 atoms): 5 s on 8 vCPUs (AMD EPYC).", "HSE06-D3(BJ) single point of a molecule in our DFT code, with a search for lower electronic states (2 atoms): 8 s on 8 vCPUs (AMD EPYC).", "ωB97M-V single point of a molecule in our DFT code, with a search for lower electronic states (2 atoms): 21 s on 8 vCPUs (AMD EPYC).", "rev-vdW-DF2 single point in our DFT code, with a search for lower electronic states (160 atoms): 70 s on 16 vCPUs (AMD EPYC).", "RPBE single point in our DFT code, with a search for lower electronic states (160 atoms): 44 s on 16 vCPUs (AMD EPYC).", "HSE06-D3(BJ) single point in our DFT code, with a search for lower electronic states (160 atoms): 23 s on one H200.", "ωB97M-V single point in our DFT code, with a search for lower electronic states (160 atoms): 66 s on one H200.", "rev-vdW-DF2 single points on 3 structures in our DFT code, with a search for lower electronic states (160 atoms): 546 s on 16 vCPUs (Intel Xeon).", "RPBE single points on 3 structures in our DFT code, with a search for lower electronic states (160 atoms): 379 s on 16 vCPUs (AMD EPYC).", "HSE06-D3(BJ) single points on 3 structures in our DFT code, with a search for lower electronic states (160 atoms): 70 s on one H200.", "ωB97M-V single points on 3 structures in our DFT code, with a search for lower electronic states (160 atoms): 332 s on one H200.", "r²SCAN+rVV10 force constants by finite differences in our DFT code, 4 runs (158 to 160 atoms): 818 to 3,382 s each on 16 vCPUs (AMD EPYC).", "r²SCAN+rVV10 force constants by finite differences in our DFT code (2 atoms): 20 s on 8 vCPUs (AMD EPYC)."]}